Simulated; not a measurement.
{"formula": "TiOs", "space_group": "Pm-3m", "property": "relaxed structure and ground state", "method": {"name": "BLYP", "program": "dft", "in_general": "The crystal is relaxed with density functional theory in a plane-wave PAW code, using BLYP, a GGA functional, with spin. DFT starts from a learned potential's guess (PET-MAD or PET-OMat) where that lies near the starting structure, and from the starting structure too where the guess goes far. A few collinear magnetic orders are tried wherever a moment survives, and the relaxation keeps the starting symmetry unless such an order lowers it. All this is at 0 K, for perfectly ordered crystals, without zero-point energy, spin–orbit coupling, a Hubbard U or long-range dispersion forces."}, "structure": {"cell": {"a": 3.132}, "sites": [["Ti", "1a", 0, 0, 0], ["Os", "1b", 0.5, 0.5, 0.5]], "relaxed_in": "BLYP", "starting_structure": "a measured one from the Crystallography Open Database", "before_relaxation": {"space_group": "Pm-3m", "cell": {"a": 3.08}, "sites": [["Ti", "1a", 0, 0, 0], ["Os", "1b", 0.5, 0.5, 0.5]]}}, "values": {"volume_Å3_per_atom": 15.37, "density_g_per_cm3": 12.86, "formation_energy_eV_per_atom": -0.761, "band_gap_eV": 0.0, "magnetic_order": "none"}, "measured": ["Measured at an unlisted temperature: a = 3.080 Å (Russian Metallurgy, page 147, 1971; COD 1537945). The relaxed volume is 5.2% larger."], "notes_on_the_results": {"notes": ["Relaxed TiOs: space group Pm-3m, 2 atoms in the primitive cell, 15.37 Å³ per atom, 12.86 g/cm³", "Neighbours: Ti has 8 Os at 2.71 Å and 6 Ti at 3.13 Å. Os has 8 Ti at 2.71 Å and 6 Os at 3.13 Å.", "Formation energy: −0.761 eV per atom, from hcp Ti (space group P6_3/mmc) and hcp Os (space group P6_3/mmc).", "Magnetism: no moments. No lower state came from starting with parallel spins.", "Band gap (BLYP): none, so it is a metal. Its electrons could fill whole bands, but these overlap the next by at least 1.54 eV. The density of states at the Fermi level, averaged over about 0.1 eV, is 0.21 per eV per atom."]}, "run_times": {"this_calculation": ["BLYP single point, 4 runs (2 atoms): from 6 s (500 k-points, spin-polarised) to 6 s (2,048 k-points, spin-polarised, light settings) on 4 vCPUs (Intel Xeon), summing to 24 s.", "BLYP relaxation, 2 runs (2 atoms, 4 steps): 4 s (3,456 k-points) and 12 s (6,912 k-points) on 4 vCPUs (Intel Xeon).", "BLYP single point with band energies (2 atoms, 1,458 k-points, bands at 231 k-points): 6 s on 4 vCPUs (Intel Xeon).", "Together these used 3.1 vCPU-minutes."]}}